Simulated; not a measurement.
{"material": "amorphous P₀.₇Ti₀.₃O₂.₃₅ on Ge₇Sn", "family": "amorphous insulators on silicon, germanium and other cubic channels", "design": {"channel": "Ge7Sn", "host": "P", "guest": "Ti", "share": 0.3, "nitrogen": 0}, "what": "one periodic stack of amorphous P₀.₇Ti₀.₃O₂.₃₅ and Ge₇Sn(001), with two interfaces", "formula": "Sn12Ti12Ge76O110P28", "method": "A stack is periodic, with two abrupt interfaces on Ge₇Sn(001), and has no native oxide, interlayer, hydrogen or fixed charge. The insulator has just enough extra anions to take the electrons of the faces' cut bonds. The channel is an unstrained, ordered cell of eight atoms, and not a random alloy. The insulator was melted and quenched between the faces by the learned potential PET-MAD, with every mass set to 25 u, under restraints that keep the channel whole, its back bonds free of anions, the anions apart and the film unpolarised. Then r²SCAN relaxed it for up to about eight steps at one k-point, with the channel's inner planes held, and lined up the two sides by the potentials at their atoms. The insulator's edges are medians over 6 cells of the glass alone, which PET-MAD quenched and r²SCAN relaxed. They are from PBE0 with 1/ε∞ of exact exchange, in one snapshot of PET-MAD's zero-point and 300 K vibrations. The channel's edges are HSE06's at r²SCAN's lattice, with the valence edge raised as spin–orbit coupling raises r²SCAN's. The code is our DFT code, but for the channel's lattice and spin–orbit shift and the glass's ε∞, which are VASP's.", "check_against_measurements": {"summary": "This method failed its check, against internal photoemission from one group on 12 channels and photoemission from seven groups on silicon. Between channels, a change in the insulator's conduction edge over the channel's valence edge was 0.68 eV off (root mean square), where 0.5 was allowed and predicting no change gives 0.70. A change of insulator was 0.69 eV off for electrons, against 0.64, and 0.87 for holes, against 0.92. Without silica, both were about twice as far off as predicting no change. Against internal photoemission, the conduction edges of insulators other than silica lay 0.5 eV too low on silicon, on average, and 0.5 eV too high on germanium. Barriers for holes were 0.7 eV too high on average, and Al₂O₃'s and HfO₂'s on silicon 0.9 to 2.3 eV too high. Nine of the alloy channels weren't compared, SiGe among them. The channel's gap, which the barrier for electrons subtracts, is unchecked, as are the density, the permittivity and the bonds.", "properties": {}}, "caveats": ["The potential feels no long-range field, and it sets where the ions near the interface end up, and so the interface's dipole. Melting eight pairs again in r²SCAN moved their mean barriers by up to 0.7 eV, and the standard errors leave that out.", "A stack has a gap if r²SCAN gives it over 0.3 eV at its one k-point. The others are averaged in, and the mean is unsound if they are the majority.", "By our own rule, a cell is partly crystallised if its cations' strongest Bragg peak is over half a perfect crystal's. Glassy ones have 0.15 to 0.4 of it, and some lie between.", "The hybrid's gaps of these glasses can miss those of real films by about 2 eV either way. Silica's is 9.9 eV against a measured 8.9 (Afanas'ev and Stesmans, 2000)."], "caution": "Some of these results are doubtful; see the notes after them.", "this_stack": {"electron_barrier_ev": null, "hole_barrier_ev": null, "r2scan_gap_at_one_k_point_ev": 0.137}, "mean_of_all_stacks": {"electron_barrier_ev": null, "hole_barrier_ev": null, "percent_with_a_gap": 40.0}, "partly_crystallised": false, "strongest_bragg_peak_of_the_cations": 0.279, "mean_atom_of_the_channel_faces": {"bonds_to_insulator_anions": 2.188, "bonds_to_insulator_cations": 0.062, "bonds_along_the_face": 0.0, "share_with_under_four_bonds": 0.0}, "largest_force_left_ev_angstrom": 0.089, "quench_ps": 14.4, "structure_from_learned_potential": {"lattice_angstrom": [[11.592, 0.0, 0.0], [0.0, 11.592, 0.0], [0.0, 0.0, 32.39]], "sites_fractional": [["Ge", 0.0357, 0.0222, 0.4438], ["Ge", 0.2161, 0.2542, 0.4423], ["Ge", 0.9843, 0.4873, 0.4468], ["Ge", 0.2089, 0.646, 0.4674], ["Ge", 0.5491, 0.0255, 0.4397], ["Ge", 0.8349, 0.2716, 0.4866], ["Ge", 0.5439, 0.476, 0.4514], ["Ge", 0.7461, 0.7848, 0.4403], ["Ge", 0.1083, 0.3796, 0.3969], ["Sn", 0.3774, 0.1332, 0.405], ["Ge", 0.1463, 0.8638, 0.4047], ["Sn", 0.3822, 0.6187, 0.4107], ["Ge", 0.6601, 0.3447, 0.4026], ["Sn", 0.8279, 0.1355, 0.4195], ["Ge", 0.6229, 0.8839, 0.3921], ["Sn", 0.8689, 0.63, 0.4016], ["Ge", 0.9853, 0.2419, 0.3603], ["Ge", 0.2491, 0.9976, 0.3582], ["Ge", 0.0084, 0.7602, 0.3586], ["Ge", 0.2483, 0.4998, 0.3587], ["Ge", 0.5072, 0.2587, 0.3581], ["Ge", 0.7546, 0.0061, 0.3555], ["Ge", 0.4961, 0.7492, 0.3575], ["Ge", 0.7434, 0.4946, 0.357], ["Ge", 0.125, 0.125, 0.3146], ["Ge", 0.375, 0.375, 0.3146], ["Ge", 0.125, 0.625, 0.3146], ["Ge", 0.375, 0.875, 0.3146], ["Ge", 0.625, 0.125, 0.3146], ["Ge", 0.875, 0.375, 0.3146], ["Ge", 0.625, 0.625, 0.3146], ["Ge", 0.875, 0.875, 0.3146], ["Ge", 0.0041, 0.9959, 0.2714], ["Ge", 0.2459, 0.2541, 0.2714], ["Ge", 0.0041, 0.4959, 0.2714], ["Ge", 0.2459, 0.7541, 0.2714], ["Ge", 0.5041, 0.9959, 0.2714], ["Ge", 0.7459, 0.2541, 0.2714], ["Ge", 0.5041, 0.4959, 0.2714], ["Ge", 0.7459, 0.7541, 0.2714], ["Ge", 0.125, 0.375, 0.2252], ["Sn", 0.375, 0.125, 0.2252], ["Ge", 0.125, 0.875, 0.2252], ["Sn", 0.375, 0.625, 0.2252], ["Ge", 0.625, 0.375, 0.2252], ["Sn", 0.875, 0.125, 0.2252], ["Ge", 0.625, 0.875, 0.2252], ["Sn", 0.875, 0.625, 0.2252], ["Ge", 0.0041, 0.2541, 0.1789], ["Ge", 0.2459, 0.9959, 0.1789], ["Ge", 0.0041, 0.7541, 0.1789], ["Ge", 0.2459, 0.4959, 0.1789], ["Ge", 0.5041, 0.2541, 0.1789], ["Ge", 0.7459, 0.9959, 0.1789], ["Ge", 0.5041, 0.7541, 0.1789], ["Ge", 0.7459, 0.4959, 0.1789], ["Ge", 0.125, 0.125, 0.1357], ["Ge", 0.375, 0.375, 0.1357], ["Ge", 0.125, 0.625, 0.1357], ["Ge", 0.375, 0.875, 0.1357], ["Ge", 0.625, 0.125, 0.1357], ["Ge", 0.875, 0.375, 0.1357], ["Ge", 0.625, 0.625, 0.1357], ["Ge", 0.875, 0.875, 0.1357], ["Ge", 0.0088, 0.9917, 0.0903], ["Ge", 0.2501, 0.2534, 0.0953], ["Ge", 0.004, 0.4984, 0.0875], ["Ge", 0.2513, 0.7436, 0.0904], ["Ge", 0.5037, 0.9999, 0.0938], ["Ge", 0.758, 0.2495, 0.0909], ["Ge", 0.5021, 0.5011, 0.0894], ["Ge", 0.7498, 0.7505, 0.0919], ["Ge", 0.1399, 0.3605, 0.0459], ["Sn", 0.3796, 0.1349, 0.0476], ["Ge", 0.1312, 0.8654, 0.0437], ["Sn", 0.3749, 0.621, 0.0342], ["Ge", 0.6408, 0.38, 0.0469], ["Sn", 0.8989, 0.1315, 0.0412], ["Ge", 0.623, 0.8762, 0.0503], ["Sn", 0.8603, 0.6222, 0.0378], ["Ge", 0.0772, 0.206, 0.9955], ["Ge", 0.2638, 0.9908, 0.0041], ["Ge", 0.9922, 0.7735, 0.9905], ["Ge", 0.2453, 0.4718, 0.9893], ["Ge", 0.5331, 0.2455, 0.0022], ["Ge", 0.7276, 0.0193, 0.0083], ["Ge", 0.4746, 0.8055, 0.0011], ["Ge", 0.7623, 0.4469, 0.9848], ["O", 0.2786, 0.1026, 0.6722], ["O", 0.9729, 0.4501, 0.9038], ["O", 0.3152, 0.9273, 0.6201], ["P", 0.3444, 0.8671, 0.8345], ["Ti", 0.4964, 0.6929, 0.5951], ["O", 0.6677, 0.8469, 0.7324], ["Ti", 0.3697, 0.5049, 0.8947], ["O", 0.6712, 0.1445, 0.9146], ["O", 0.0019, 0.8056, 0.5392], ["O", 0.096, 0.2779, 0.7448], ["P", 0.9923, 0.7765, 0.9114], ["O", 0.8881, 0.1386, 0.764], ["P", 0.316, 0.8972, 0.5735], ["O", 0.4713, 0.8922, 0.8325], ["O", 0.896, 0.2126, 0.5337], ["O", 0.3233, 0.4422, 0.9428], ["P", 0.6485, 0.2823, 0.9207], ["O", 0.6824, 0.2047, 0.7678], ["O", 0.9008, 0.7741, 0.8783], ["O", 0.9162, 0.4412, 0.9812], ["O", 0.1069, 0.7438, 0.771], ["O", 0.5354, 0.1351, 0.5291], ["O", 0.1591, 0.5238, 0.7887], ["O", 0.8257, 0.8598, 0.4794], ["O", 0.7011, 0.5637, 0.9535], ["O", 0.215, 0.7528, 0.6474], ["O", 0.3059, 0.7629, 0.8106], ["O", 0.2664, 0.9707, 0.8189], ["O", 0.1076, 0.1545, 0.456], ["O", 0.1288, 0.454, 0.6991], ["O", 0.0505, 0.293, 0.9506], ["O", 0.2958, 0.6558, 0.9043], ["O", 0.0814, 0.9646, 0.4968], ["O", 0.1933, 0.7727, 0.502], ["O", 0.0342, 0.6209, 0.6587], ["O", 0.3353, 0.1669, 0.8318], ["P", 0.622, 0.2353, 0.5471], ["O", 0.9581, 0.987, 0.8531], ["P", 0.6443, 0.6593, 0.5098], ["O", 0.2264, 0.4874, 0.8612], ["O", 0.4287, 0.7557, 0.6449], ["O", 0.5377, 0.7073, 0.7854], ["O", 0.4947, 0.2856, 0.8028], ["O", 0.5354, 0.285, 0.9475], ["O", 0.4941, 0.9597, 0.4881], ["O", 0.2872, 0.27, 0.6203], ["O", 0.9012, 0.4095, 0.4841], ["Ti", 0.4158, 0.0257, 0.7174], ["O", 0.9377, 0.1943, 0.8447], ["P", 0.6673, 0.941, 0.7], ["O", 0.6352, 0.7492, 0.6165], ["O", 0.6443, 0.5349, 0.4919], ["O", 0.8374, 0.0061, 0.5411], ["Ti", 0.8417, 0.8465, 0.5352], ["P", 0.2561, 0.0952, 0.8], ["O", 0.335, 0.4012, 0.5544], ["P", 0.4903, 0.5882, 0.7996], ["O", 0.5005, 0.3794, 0.7267], ["O", 0.0869, 0.3516, 0.826], ["O", 0.7482, 0.321, 0.9502], ["Ti", 0.9238, 0.6629, 0.6924], ["P", 0.7508, 0.7929, 0.6312], ["O", 0.8919, 0.5444, 0.7297], ["P", 0.2513, 0.2235, 0.6619], ["O", 0.2924, 0.5519, 0.5037], ["P", 0.7636, 0.0472, 0.9145], ["P", 0.8644, 0.4157, 0.7358], ["O", 0.0986, 0.1152, 0.8923], ["O", 0.079, 0.9538, 0.7504], ["O", 0.588, 0.4988, 0.7889], ["Ti", 0.6082, 0.3533, 0.767], ["O", 0.7048, 0.8084, 0.8234], ["P", 0.5706, 0.599, 0.9567], ["P", 0.0742, 0.3381, 0.7049], ["O", 0.5444, 0.6738, 0.5393], ["O", 0.8848, 0.1077, 0.9128], ["O", 0.4431, 0.3997, 0.4865], ["O", 0.8028, 0.6956, 0.6573], ["O", 0.3961, 0.9271, 0.9819], ["P", 0.3266, 0.4242, 0.5086], ["O", 0.3065, 0.1007, 0.7574], ["O", 0.961, 0.7931, 0.7184], ["Ti", 0.8399, 0.882, 0.8373], ["P", 0.9829, 0.1006, 0.8759], ["O", 0.5918, 0.9337, 0.5584], ["O", 0.3802, 0.998, 0.5511], ["O", 0.2813, 0.5028, 0.6344], ["Ti", 0.5945, 0.8549, 0.7897], ["O", 0.9083, 0.1178, 0.6045], ["O", 0.622, 0.7387, 0.4718], ["O", 0.9372, 0.3515, 0.6993], ["P", 0.3869, 0.2935, 0.8286], ["O", 0.5591, 0.7337, 0.9584], ["O", 0.742, 0.9012, 0.6612], ["O", 0.7369, 0.3968, 0.7293], ["O", 0.9825, 0.8771, 0.9433], ["P", 0.7628, 0.1005, 0.7634], ["O", 0.5512, 0.3139, 0.5719], ["P", 0.1857, 0.4335, 0.8218], ["O", 0.3848, 0.5696, 0.772], ["Ti", 0.0016, 0.2379, 0.7953], ["O", 0.293, 0.3605, 0.8025], ["O", 0.2209, 0.8108, 0.9522], ["O", 0.1744, 0.0971, 0.9774], ["O", 0.6179, 0.1194, 0.9986], ["O", 0.118, 0.257, 0.6686], ["O", 0.4915, 0.969, 0.758], ["O", 0.9932, 0.676, 0.9426], ["O", 0.5523, 0.9737, 0.6818], ["P", 0.3214, 0.825, 0.6557], ["O", 0.7581, 0.6953, 0.5299], ["P", 0.2369, 0.77, 0.9096], ["O", 0.3321, 0.8886, 0.6959], ["O", 0.2493, 0.6438, 0.7154], ["O", 0.7538, 0.9769, 0.9545], ["O", 0.3158, 0.3049, 0.6959], ["P", 0.848, 0.1227, 0.5653], ["O", 0.7133, 0.1629, 0.5721], ["O", 0.6843, 0.2897, 0.5097], ["O", 0.3666, 0.7812, 0.5657], ["O", 0.1111, 0.5003, 0.9634], ["O", 0.5122, 0.5552, 0.9179], ["O", 0.489, 0.1759, 0.7029], ["O", 0.4805, 0.5468, 0.6032], ["O", 0.9251, 0.8396, 0.7914], ["O", 0.1865, 0.9075, 0.56], ["P", 0.5133, 0.0012, 0.5325], ["O", 0.6796, 0.0897, 0.4535], ["O", 0.2363, 0.3405, 0.4903], ["O", 0.7444, 0.9702, 0.8782], ["O", 0.0731, 0.5839, 0.4766], ["P", 0.1112, 0.8592, 0.5218], ["O", 0.1124, 0.7733, 0.8868], ["O", 0.8255, 0.8296, 0.5958], ["P", 0.0106, 0.4229, 0.9456], ["Ti", 0.3879, 0.4126, 0.6092], ["O", 0.3997, 0.3462, 0.8703], ["O", 0.9057, 0.3702, 0.7768], ["Ti", 0.2393, 0.6536, 0.7706], ["O", 0.7337, 0.0038, 0.7931], ["O", 0.4864, 0.346, 0.6517], ["P", 0.0237, 0.8434, 0.7588], ["O", 0.7369, 0.0496, 0.7167], ["O", 0.3074, 0.8599, 0.8813], ["O", 0.642, 0.3375, 0.8804], ["Ti", 0.1891, 0.5902, 0.6685], ["P", 0.4533, 0.298, 0.6936], ["O", 0.5205, 0.5456, 0.9958], ["O", 0.1335, 0.1334, 0.8037], ["O", 0.4572, 0.5778, 0.844]]}, "structure_after_r2scan": {"lattice_angstrom": [[11.592, 0.0, 0.0], [0.0, 11.592, 0.0], [0.0, 0.0, 32.39]], "sites_fractional": [["Ge", 0.0423, 0.0143, 0.4442], ["Ge", 0.2153, 0.2462, 0.4422], ["Ge", 0.9863, 0.4767, 0.4502], ["Ge", 0.2187, 0.6273, 0.4714], ["Ge", 0.5492, 0.0228, 0.4401], ["Ge", 0.8401, 0.2631, 0.494], ["Ge", 0.5472, 0.4626, 0.4522], ["Ge", 0.7433, 0.7798, 0.4422], ["Ge", 0.1059, 0.3725, 0.3979], ["Sn", 0.3793, 0.1318, 0.4049], ["Ge", 0.1528, 0.8578, 0.4041], ["Sn", 0.3846, 0.6069, 0.4107], ["Ge", 0.6644, 0.3398, 0.4024], ["Sn", 0.8293, 0.128, 0.4232], ["Ge", 0.6249, 0.8816, 0.393], ["Sn", 0.8723, 0.6247, 0.4054], ["Ge", 0.9821, 0.2364, 0.3605], ["Ge", 0.248, 0.9966, 0.3578], ["Ge", 0.008, 0.7592, 0.3591], ["Ge", 0.2447, 0.4947, 0.3587], ["Ge", 0.5085, 0.26, 0.3576], ["Ge", 0.7567, 0.0072, 0.3564], ["Ge", 0.4961, 0.7476, 0.3583], ["Ge", 0.7433, 0.4957, 0.3577], ["Ge", 0.125, 0.125, 0.3146], ["Ge", 0.375, 0.375, 0.3146], ["Ge", 0.125, 0.625, 0.3146], ["Ge", 0.375, 0.875, 0.3146], ["Ge", 0.625, 0.125, 0.3146], ["Ge", 0.875, 0.375, 0.3146], ["Ge", 0.625, 0.625, 0.3146], ["Ge", 0.875, 0.875, 0.3146], ["Ge", 0.0041, 0.9959, 0.2714], ["Ge", 0.2459, 0.2541, 0.2714], ["Ge", 0.0041, 0.4959, 0.2714], ["Ge", 0.2459, 0.7541, 0.2714], ["Ge", 0.5041, 0.9959, 0.2714], ["Ge", 0.7459, 0.2541, 0.2714], ["Ge", 0.5041, 0.4959, 0.2714], ["Ge", 0.7459, 0.7541, 0.2714], ["Ge", 0.125, 0.375, 0.2252], ["Sn", 0.375, 0.125, 0.2252], ["Ge", 0.125, 0.875, 0.2252], ["Sn", 0.375, 0.625, 0.2252], ["Ge", 0.625, 0.375, 0.2252], ["Sn", 0.875, 0.125, 0.2252], ["Ge", 0.625, 0.875, 0.2252], ["Sn", 0.875, 0.625, 0.2252], ["Ge", 0.0041, 0.2541, 0.1789], ["Ge", 0.2459, 0.9959, 0.1789], ["Ge", 0.0041, 0.7541, 0.1789], ["Ge", 0.2459, 0.4959, 0.1789], ["Ge", 0.5041, 0.2541, 0.1789], ["Ge", 0.7459, 0.9959, 0.1789], ["Ge", 0.5041, 0.7541, 0.1789], ["Ge", 0.7459, 0.4959, 0.1789], ["Ge", 0.125, 0.125, 0.1357], ["Ge", 0.375, 0.375, 0.1357], ["Ge", 0.125, 0.625, 0.1357], ["Ge", 0.375, 0.875, 0.1357], ["Ge", 0.625, 0.125, 0.1357], ["Ge", 0.875, 0.375, 0.1357], ["Ge", 0.625, 0.625, 0.1357], ["Ge", 0.875, 0.875, 0.1357], ["Ge", 0.0074, 0.9917, 0.091], ["Ge", 0.2496, 0.253, 0.096], ["Ge", 0.002, 0.5, 0.088], ["Ge", 0.2497, 0.7435, 0.0918], ["Ge", 0.504, 0.9987, 0.094], ["Ge", 0.756, 0.2504, 0.0911], ["Ge", 0.5018, 0.4997, 0.0897], ["Ge", 0.7458, 0.7504, 0.0925], ["Ge", 0.1326, 0.3571, 0.0479], ["Sn", 0.3796, 0.1349, 0.049], ["Ge", 0.1319, 0.8659, 0.0462], ["Sn", 0.367, 0.6176, 0.0371], ["Ge", 0.6384, 0.3788, 0.0472], ["Sn", 0.8923, 0.1262, 0.0411], ["Ge", 0.6149, 0.8685, 0.0498], ["Sn", 0.8536, 0.6213, 0.0388], ["Ge", 0.0711, 0.2029, 0.9977], ["Ge", 0.2616, 0.9914, 0.0078], ["Ge", 0.9886, 0.7713, 0.997], ["Ge", 0.2362, 0.4684, 0.9938], ["Ge", 0.5337, 0.2403, 0.0047], ["Ge", 0.7208, 0.0115, 0.0105], ["Ge", 0.4628, 0.7972, 0.0009], ["Ge", 0.7608, 0.4543, 0.9882], ["O", 0.2697, 0.0678, 0.6737], ["O", 0.9654, 0.4441, 0.9067], ["O", 0.317, 0.8941, 0.6232], ["P", 0.3382, 0.8389, 0.8386], ["Ti", 0.4966, 0.6621, 0.5964], ["O", 0.6611, 0.8152, 0.7374], ["Ti", 0.3622, 0.4739, 0.8997], ["O", 0.6735, 0.1409, 0.9173], ["O", 0.0034, 0.8034, 0.5411], ["O", 0.0874, 0.2409, 0.745], ["P", 0.9847, 0.7619, 0.9178], ["O", 0.8783, 0.1102, 0.7662], ["P", 0.324, 0.8722, 0.576], ["O", 0.4644, 0.8678, 0.837], ["O", 0.8992, 0.2093, 0.5432], ["O", 0.3197, 0.4245, 0.9494], ["P", 0.6458, 0.2792, 0.9239], ["O", 0.6705, 0.169, 0.7728], ["O", 0.8905, 0.7599, 0.8855], ["O", 0.9152, 0.4247, 0.9842], ["O", 0.1054, 0.72, 0.7765], ["O", 0.5437, 0.1168, 0.535], ["O", 0.1612, 0.5003, 0.7954], ["O", 0.8215, 0.8563, 0.4822], ["O", 0.692, 0.5602, 0.9525], ["O", 0.2135, 0.7177, 0.6496], ["O", 0.3051, 0.7327, 0.8147], ["O", 0.2577, 0.9399, 0.8221], ["O", 0.1079, 0.1484, 0.459], ["O", 0.1191, 0.4191, 0.7008], ["O", 0.0521, 0.2864, 0.9515], ["O", 0.2835, 0.6249, 0.9023], ["O", 0.0963, 0.9524, 0.497], ["O", 0.1941, 0.7545, 0.5051], ["O", 0.0307, 0.588, 0.6601], ["O", 0.3284, 0.1348, 0.8345], ["P", 0.6243, 0.2185, 0.5545], ["O", 0.953, 0.9652, 0.8567], ["P", 0.6493, 0.6475, 0.5104], ["O", 0.2139, 0.4445, 0.8686], ["O", 0.4267, 0.7198, 0.6473], ["O", 0.5364, 0.6763, 0.7938], ["O", 0.4898, 0.2569, 0.8096], ["O", 0.5309, 0.276, 0.9496], ["O", 0.4891, 0.9563, 0.4889], ["O", 0.2872, 0.237, 0.6222], ["O", 0.9109, 0.4001, 0.4901], ["Ti", 0.4092, 0.9895, 0.7203], ["O", 0.9297, 0.1703, 0.8457], ["P", 0.6601, 0.907, 0.7042], ["O", 0.6308, 0.7306, 0.618], ["O", 0.653, 0.5263, 0.4898], ["O", 0.8461, 0.0009, 0.5458], ["Ti", 0.8396, 0.8425, 0.537], ["P", 0.2487, 0.0642, 0.8026], ["O", 0.3393, 0.3764, 0.5565], ["P", 0.4846, 0.555, 0.802], ["O", 0.4862, 0.3413, 0.733], ["O", 0.0779, 0.3241, 0.8259], ["O", 0.7404, 0.3211, 0.9541], ["Ti", 0.9175, 0.6289, 0.6923], ["P", 0.7481, 0.7705, 0.6323], ["O", 0.8754, 0.5069, 0.7266], ["P", 0.2462, 0.1891, 0.6629], ["O", 0.3023, 0.5366, 0.5087], ["P", 0.758, 0.038, 0.9167], ["P", 0.8535, 0.3783, 0.7349], ["O", 0.0938, 0.0987, 0.8938], ["O", 0.0576, 0.9236, 0.7527], ["O", 0.584, 0.4683, 0.7902], ["Ti", 0.5999, 0.3193, 0.7714], ["O", 0.6963, 0.7856, 0.8313], ["P", 0.5613, 0.5908, 0.957], ["P", 0.0662, 0.3023, 0.7051], ["O", 0.5514, 0.6481, 0.5417], ["O", 0.8829, 0.0917, 0.9152], ["O", 0.4535, 0.3867, 0.4903], ["O", 0.802, 0.6689, 0.6558], ["O", 0.3857, 0.9206, 0.9824], ["P", 0.3345, 0.4079, 0.5109], ["O", 0.2992, 0.0671, 0.7601], ["O", 0.9524, 0.7479, 0.7249], ["Ti", 0.8332, 0.8606, 0.8424], ["P", 0.9777, 0.0814, 0.8781], ["O", 0.615, 0.9107, 0.5522], ["O", 0.4009, 0.9709, 0.5582], ["O", 0.2837, 0.4684, 0.6382], ["Ti", 0.5896, 0.8251, 0.7955], ["O", 0.9104, 0.103, 0.6121], ["O", 0.6199, 0.7327, 0.4748], ["O", 0.9285, 0.3128, 0.6994], ["P", 0.3797, 0.2621, 0.8343], ["O", 0.5437, 0.7251, 0.9575], ["O", 0.7389, 0.8699, 0.6664], ["O", 0.7266, 0.3534, 0.7303], ["O", 0.9837, 0.8681, 0.9474], ["P", 0.7546, 0.0687, 0.7665], ["O", 0.5457, 0.2877, 0.5805], ["P", 0.1799, 0.4034, 0.8268], ["O", 0.3844, 0.5476, 0.7712], ["Ti", 0.9948, 0.2096, 0.796], ["O", 0.2879, 0.3311, 0.8077], ["O", 0.2234, 0.771, 0.9567], ["O", 0.1661, 0.0915, 0.9809], ["O", 0.6112, 0.1102, 0.9999], ["O", 0.1122, 0.2235, 0.6688], ["O", 0.4828, 0.9344, 0.7614], ["O", 0.9791, 0.6662, 0.9504], ["O", 0.5457, 0.9384, 0.6852], ["P", 0.3199, 0.7899, 0.6576], ["O", 0.7623, 0.6843, 0.5307], ["P", 0.2298, 0.7382, 0.913], ["O", 0.3282, 0.8519, 0.6985], ["O", 0.2349, 0.6088, 0.7186], ["O", 0.7474, 0.9675, 0.9565], ["O", 0.3072, 0.2687, 0.6985], ["P", 0.8528, 0.1136, 0.5724], ["O", 0.7163, 0.1482, 0.58], ["O", 0.686, 0.2814, 0.5196], ["O", 0.3708, 0.7544, 0.5676], ["O", 0.1077, 0.4949, 0.9642], ["O", 0.5001, 0.5426, 0.9189], ["O", 0.4804, 0.1408, 0.7066], ["O", 0.4825, 0.516, 0.6059], ["O", 0.9174, 0.8051, 0.7974], ["O", 0.1981, 0.8932, 0.5608], ["P", 0.5253, 0.9826, 0.5331], ["O", 0.6757, 0.0905, 0.4566], ["O", 0.2438, 0.3304, 0.4903], ["O", 0.7371, 0.9617, 0.8803], ["O", 0.0825, 0.5667, 0.4793], ["P", 0.1162, 0.8473, 0.5229], ["O", 0.1026, 0.7501, 0.8925], ["O", 0.8217, 0.8167, 0.5984], ["P", 0.0066, 0.4148, 0.9478], ["Ti", 0.3931, 0.3793, 0.6112], ["O", 0.389, 0.3087, 0.877], ["O", 0.8997, 0.3407, 0.7764], ["Ti", 0.2362, 0.6269, 0.7736], ["O", 0.7298, 0.9709, 0.7964], ["O", 0.4826, 0.3161, 0.6575], ["P", 0.0129, 0.8098, 0.7635], ["O", 0.7265, 0.0182, 0.7206], ["O", 0.299, 0.8317, 0.885], ["O", 0.6369, 0.332, 0.8832], ["Ti", 0.1861, 0.5553, 0.67], ["P", 0.4443, 0.2634, 0.6979], ["O", 0.5167, 0.5379, 0.9966], ["O", 0.1265, 0.1039, 0.8061], ["O", 0.4423, 0.5295, 0.8445]]}, "definitions": "The barrier for holes is the channel's valence edge less the insulator's, and that for electrons is the insulator's conduction edge less the channel's. By our own rule, the glass's valence edge passes over one filled level for every 20 anions, which in oxides usually puts it 0.2 to 0.7 eV under the highest, and with nitrogen can put it further. Its conduction edge passes over up to as many empty levels that are spread over fewer than ten atoms.", "notes_on_the_results": {"caveats": ["The channel has next to no gap in this calculation, and any that the real one has would lower the barrier for electrons."], "why_null": "Most of this design's stacks have no gap, so charge can cross their interfaces and pin the line-up. The mean barriers are left null, as are those of each stack with no gap."}, "run_times": ["r²SCAN and HSE06 on the channel's crystal in our DFT code (8 atoms): 55 s on 16 vCPUs (Intel Xeon).", "melt, quench and vibrations of the glass with PET-MAD, 6 runs (107 atoms): 1,302 to 2,799 s each on 4 vCPUs (AMD EPYC, Intel Xeon).", "r²SCAN relaxation of the glass in our DFT code, 6 runs (107 atoms): 359 to 962 s each on 16 vCPUs (AMD EPYC).", "levels of the glass in our DFT code, once with HSE06 and twice with dielectric-dependent PBE0, 6 runs (107 atoms): 219 to 554 s each on 16 vCPUs (AMD EPYC, Intel Xeon).", "melt and quench of the insulator on the channel with PET-MAD, 10 runs (238 atoms): 815 to 1,969 s each on 16 vCPUs (AMD EPYC, Intel Xeon).", "r²SCAN relaxation of the stack in our DFT code, 10 runs (238 atoms): 345 to 778 s each on 16 vCPUs (AMD EPYC, Intel Xeon)."]}